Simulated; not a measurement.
{"formula": "La3N2I3", "space_group": "Cmcm", "property": "relaxed structure and formation energy", "method": {"name": "r²SCAN+rVV10", "program": "dft", "known_error": "On layered crystals in our tests, it missed measured formation enthalpies by 0.08 eV per atom and volumes by 1.9% on average. Its competing phases and elements may have used any of our builds. Put on one zero, their energies agreed within 0.13 meV per atom in nine of ten, but about one magnetic run in fifty ended in another state."}, "notes": ["The values with spin–orbit coupling rest on a further run, with no atom moved. All the others leave it out.", "The hull is built from a list of measured and predicted phases of these elements, in the same method. Most of those were relaxed by a learned potential and then loosely by DFT, which in a few left the potential's cell as it was.", "A label such as La1 counts that element's sites, in the structure's order.", "The formation energy is relative to double hcp La, N₂ molecules and solid I₂.", "Our list of phases has no other structure of this formula, so none was compared.", "The gap in r²SCAN+rVV10 is typically 20 to 30% too narrow, by our tests."], "structure": {"cell": {"a": 4.159, "b": 15.835, "c": 14.197}, "sites": [["La", "4c", 0, 0.2233, 0.25], ["La", "8f", 0, 0.1641, 0.5314], ["N", "8f", 0, 0.2665, 0.0866], ["I", "4c", 0, 0.8838, 0.25], ["I", "8f", 0, 0.4308, 0.6204]], "relaxed_in": "r²SCAN+rVV10", "before_relaxation": {"source": "a calculated one from the Alexandria database", "space_group": "Cmcm", "cell": {"a": 4.197, "b": 17.841, "c": 14.069}, "sites": [["La", "4c", 0, 0.2299, 0.25], ["La", "8f", 0, 0.1733, 0.5296], ["N", "8f", 0, 0.2664, 0.0867], ["I", "4c", 0, 0.8792, 0.25], ["I", "8f", 0, 0.4127, 0.6193]]}}, "values": {"formation_energy_eV_per_atom": -1.748, "energy_above_hull_meV_per_atom": 44, "cohesive_energy_eV_per_atom": 5.08, "band_gap_eV": 1.44, "gap_is_direct": false, "least_direct_gap_eV": 1.6, "density_g_per_cm3": 5.86, "volume_Å3_per_atom": 29.22, "magnetic_order": "none", "formation_energy_with_spin_orbit_eV_per_atom": -1.74, "band_gap_with_spin_orbit_eV": 1.44, "least_direct_gap_with_spin_orbit_eV": 1.55, "dimensions_of_bonding": 2, "is_polar": false, "nearest_neighbours_Å": {"La–N": 2.33, "La–I": 3.19}, "neighbours": {"La1": "2 N at 2.42 Å (147° apart) and 6 I (2 at 3.28 and 4 at 3.70 Å)", "La2": "3 N (1 at 2.33 and 2 at 2.48 Å) and 3 I (1 at 3.19 and 2 at 3.35 Å)", "N": "4 La (1 at 2.33, 1 at 2.42 and 2 at 2.48 Å)", "I1": "4 La (2 at 3.19 and 2 at 3.28 Å)", "I2": "4 La (2 at 3.35 and 2 at 3.70 Å)"}, "shortest_distances_of_other_pairs_Å": {"La–La": 3.54}, "lowest_mixture_of_other_formulas": [{"formula": "La2NI3", "space_group": "P-1", "share_of_atoms": 0.75, "formation_energy_eV_per_atom": -1.859, "structure_is_by_analogy": true}, {"formula": "LaN", "space_group": "I4mm", "share_of_atoms": 0.25, "formation_energy_eV_per_atom": -1.593, "structure_is_from": "our own calculations"}], "energy_above_that_mixture_meV_per_atom": 44}, "notes_on_the_results": {"notes": ["DFT reaches this structure both by itself and after a learned potential has taken the relaxation's first steps. No distortion of lower symmetry was looked for, except any that an order of spins or orbitals brings, so the crystal may be unstable against one.", "Through its 2 N and 6 I, La1 shares faces with 4 La, edges with 4 La, and corners with 4 La. Through its 3 N and 3 I, La2 shares a face with 1 La, edges with 6 La, and corners with 3 La (La–I–La 112 to 153°).", "The strongest bonds, judged by their lengths, form layers, and the shortest contact between those is I–I at 4.04 Å.", "The LaN in the mixture lies 10 meV per atom below a measured form, which is in space group Fm-3m (COD 1537959).", "The relaxed crystal is itself among the listed phases, one from Alexandria.", "No moments survive from a start with parallel spins.", "The band gap is indirect, from the zone-boundary point k = (0.5, 0.5, 0) to the zone-boundary point k = (0, 1, 0). The least direct gap lies at Γ. Here k is in the reciprocal axes of the conventional cell."]}, "run_times": {"relaxation_and_ground_state": ["The learned potential PET-MAD, first guess at the structure, which DFT may not use (16 atoms): 9 s on 4 vCPUs (AMD EPYC).", "r²SCAN+rVV10 single point, 3 runs (16 atoms): from 12 s (20 k-points) to 33 s (24 k-points, spin-polarised) on 4 vCPUs (Intel Xeon), summing to 74 s.", "r²SCAN+rVV10 relaxation, 4 runs (16 atoms): from 5 s (20 k-points, 2 steps) to 17 s (24 k-points, 7 steps) on 16 vCPUs, summing to 45 s.", "r²SCAN+rVV10 single point with band energies, 2 runs (16 atoms, 24 k-points): 11 s (bands at 17 k-points) and 13 s (bands at 52 k-points) on 16 vCPUs (Intel Xeon).", "r²SCAN+rVV10+SOC single point with band energies (16 atoms, 20 k-points, bands at 9 k-points): 15 s on 16 vCPUs (AMD EPYC).", "Together these used 28 vCPU-minutes."]}}